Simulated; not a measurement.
{"formula": "SrHfTe3", "space_group": "C2/m", "property": "Bader charges", "method": {"name": "r²SCAN+rVV10, with Bader's analysis of the density", "program": "our DFT code", "known_error": "In our tests on over 100 crystals, our DFT code's and VASP's mean charges of an element differed by 0.01 e in the median, and by about 0.3 e at most, in perchlorates, where our DFT code's match a calculation with all the electrons."}, "notes": ["A Bader charge is not an oxidation state: in a salt it's usually smaller, and in an alloy it also counts how the atoms share the space.", "Our own script averages the atoms' charges, and gives any maximum of the density on a bond between two like atoms of a non-metal or metalloid to those atoms.", "The values leave out spin–orbit coupling.", "The remaining notes are on the crystal's structure and ground state.", "Without spin–orbit coupling, a narrow gap in r²SCAN+rVV10 of a compound of Sb, Te, Hg or Tl can be too wide as well as too narrow.", "With spin–orbit coupling a gap in r²SCAN+rVV10 is usually too narrow, so it needn't be nearer the real one than the gap without."], "caution": "The crystal's structure or ground state is in some doubt; see the notes after the results.", "values": {"mean_charges_e": {"Sr": 1.47, "Hf": 1.89, "Te": -1.12}, "mean_basin_volumes_Å3": {"Sr": 20.3, "Hf": 15.2, "Te": 48.1}}, "structure": {"cell": {"a": 7.534, "b": 12.743, "c": 8.12, "beta": 111.05}, "sites": [["Sr", "2a", 0, 0, 0], ["Sr", "2d", 0, 0.5, 0.5], ["Hf", "4g", 0, 0.3341, 0], ["Te", "4i", 0.2754, 0, 0.7741], ["Te", "8j", 0.2232, 0.3124, 0.7745]], "relaxed_in": "r²SCAN+rVV10", "starting_structure": "a calculated one from the Alexandria database"}, "ground_state": {"method": "r²SCAN+rVV10", "program": "our DFT code", "energy_above_hull_meV_per_atom": 97, "magnetic_order": "none"}, "notes_on_the_results": {"notes": ["The remaining notes are on the crystal's structure and ground state.", "Another structure of this formula, one built by analogy with a form of SrHfS₃, in space group Pnma, lies 22 meV per atom below the crystal."]}, "run_times": {"this_property": ["Our DFT code, r²SCAN+rVV10 single point with Bader charges (10 atoms, 5×5×5 k-mesh): 11 s on 16 vCPUs (AMD EPYC)."]}}